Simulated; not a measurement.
{"formula": "NbOF3", "space_group": "Cmcm", "property": "point defect", "of": {"defect": "Mo on Nb's site"}, "method": {"name": "HSE06 supercell at one k-point, with the atoms held where r²SCAN+rVV10 left them after a search in PBEsol, and corrected for its size", "program": "VASP 6.6.1, with our DFT code for the band gap and the permittivities, and pydefect 0.10.1 for the correction"}, "notes": ["Charges from +1 to −1 were calculated, in a supercell of 80 atoms whose images lie 11.1 Å apart. There, at one mean-value k-point, away from Γ, VASP relaxed ten defect structures with PBEsol, and then, with r²SCAN+rVV10, the best at each charge that the defect held. A relaxation stops, often at its first step in the second functional, once it is predicted to gain under 4 meV more in the first or 8 meV in the second, and that gain is counted. One that runs out of steps may have up to 50 meV left. The size correction (after Kumagai and Oba) uses a static permittivity of 5 to 161 by axis.", "Where Mo has a partly filled d or f shell, its levels are less sure, since its structures and spins come from semilocal functionals, and a hybrid too can misplace such a shell.", "Only the nearest neighbours are listed, so longer bonds may be left out.", "In such a compound of Nb, HSE06's gap may be too wide as well as too narrow, and the levels' depths err with it.", "The remaining notes are on the crystal's structure and ground state.", "In a wide-gap oxide of Ti, V, Nb, Ta, Mo or W, the gap in r²SCAN+rVV10 is typically 0 to 15% below the measured edge of absorption, by our tests."], "caution": "Some of these results are doubtful; see the notes after them.", "structure": {"cell": {"a": 8.184, "b": 5.575, "c": 5.615}, "sites": [["Nb", "4c", 0, 0.2236, 0.25], ["O", "4a", 0, 0, 0], ["F", "4b", 0, 0.5, 0], ["F", "8g", 0.224, 0.2902, 0.25]], "relaxed_in": "r²SCAN+rVV10", "starting_structure": "a calculated one from the Open Quantum Materials Database"}, "values": {"host_band_gap_eV": 4.04, "stable_charges": [1, 0], "further_charges_may_be_stable": true, "transition_levels": [{"charges": "+1/0", "above_valence_band_eV": 3.3, "below_conduction_band_eV": 0.74}]}, "ground_state": {"method": "r²SCAN+rVV10", "program": "our DFT code", "energy_above_hull_meV_per_atom": 0, "magnetic_order": "none"}, "notes_on_the_results": {"notes": ["VASP then ran HSE06 on three of the defect's structures and on the perfect cell, with the atoms held. Those are the states that were stable in r²SCAN or might become so, with any other spin that lay lowest in PBEsol but that neither of the two could hold, and the hybrid hasn't tested any other charge. The valence-band top is the perfect cell's highest level, moved by r²SCAN's step from its k-point to the true top, and the gap of 4.0 eV is HSE06's by our DFT code.", "As the Fermi level rises through the gap, the defect's charge goes from +1 to 0. (+1/0) lies 3.30 eV above the valence-band top and 0.74 eV below the conduction-band bottom. No negative state was found to be stable in the gap (but no starting structure put a second electron into the first one's distortion).", "Counting from the valence-band top, the study from r²SCAN+rVV10's energies, in the same gap, has (+1/0) at 3.01 eV. That study's energy at a charge of 0 isn't plain r²SCAN's, whose self-interaction tends to spread a carrier. The trapped electron's energy is taken from its orbital, as calculated in the same structure without that carrier. Not all of that study's levels are settled.", "At a charge of +1, it has 2 O at 1.75 Å and 4 F at 1.84 to 2.07 Å, where Nb had 4 F at 1.87 to 2.08 Å and 2 O at 1.88 Å. At a charge of 0, with one unpaired electron and 69% of the atoms' spin on one Mo, it has 2 O at 1.83 Å and 4 F at 1.83 to 2.06 Å, where Nb had 4 F at 1.87 to 2.08 Å and 2 O at 1.88 Å.", "At a charge of +1, HSE06 leaves a force of 0.9 eV/Å, net of any in the perfect cell, on an atom, so that state might gain up to some tenths of an eV by relaxing. With self-interaction taken out, the study in r²SCAN traps an electron 1.03 eV from the conduction-band bottom, at a charge of 0. Methods can differ by half an eV or more on such a carrier, even on one structure."], "on_the_method": {"known_error": "Twenty donors' levels were 0.13 eV from measured ones on average, but the eight deeper than 0.1 eV were 0.3 off and the worst 1.2."}}, "run_times": {"this_property": ["Our DFT code, r²SCAN single point, 2 runs (10 atoms): 5 s (72 k-points) and 8 s (300 k-points) on 4 vCPUs (AMD EPYC).", "Our DFT code, r²SCAN single point with band energies, 2 runs (10 atoms, 72 k-points): 7 s (bands at 4 k-points) and 9 s (bands at 92 k-points) on 4 vCPUs (AMD EPYC).", "Our DFT code, HSE06 single point (10 atoms, 48 k-points): 16 s on 16 vCPUs (AMD EPYC).", "Our DFT code, r²SCAN single point with band energies (10 atoms, 180 k-points, bands at 4 k-points): 6 s on 4 vCPUs (AMD EPYC).", "Our DFT code, r²SCAN DFPT Γ-point phonons, permittivity and Born charges with their ground state (10 atoms, 72 k-points, further k-points of its own for the field's response): 31 s on 16 vCPUs (AMD EPYC).", "pydefect, finite-size charge corrections, 16 runs: 2 to 4 s each on 4 vCPUs, summing to 41 s.", "Its runs, timed or not, include those on the perfect crystal, and the semilocal search for the defect's structures."]}}